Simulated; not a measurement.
{"formula": "Sr2Pd3Sn", "space_group": "R-3m", "property": "orbital make-up of the electronic states", "method": {"name": "r²SCAN, with Löwdin's projections of the states", "program": "our DFT code", "known_error": "In our tests on 61 crystals, our DFT code and VASP agreed within 0.05 eV on a centre and 1 point on a share nine times in ten, but another choice of orbitals often changes a share by 10 to 60% of itself, and typically moves a centre by 0.1 eV, or by 0.3 for an early metal's d and 0.7 for a metal's p."}, "notes": ["Our DFT code projects the states on free atoms' orbitals, made orthogonal by Löwdin's method, and our own script averages over energy, so counts and shares are approximate.", "A shell's centre is the mean energy of the middle 80% of its filled states, over all its element's atoms, and its marks are the means around their 10% and 90% points. Its count includes its share of the bonds, so a formally empty shell has one too.", "Energies are from the Fermi level, and states are counted down to −12 eV, or −17 for Sn 5s and Sn 5p. A shell may have gaps between its marks, so its centre is a mean and needn't be a level. Weight in a distant band can pull a mark far out, and the centre too.", "Densities of states are of both spins, and are converged to about 5%, except beside narrow peaks and in dips. Those at the Fermi level are averaged over about 0.1 eV, so beside a steep edge they take in its tail.", "The rest of the states lies in shells that aren't named, such as most elements' outer s, or in no orbital, as between the atoms. Most metals' empty p shells aren't projected on, so their neighbours' counts and shares take in part of that weight.", "The empty d shell of Sr is projected on for the shares, and not for the counts.", "The d shell of Sr is wide enough to take in part of the neighbours' states, so its weight at the Fermi level can be too high.", "These states are calculated without spin–orbit coupling, which would split Sn 5p."], "structure": {"cell": {"a": 5.904, "c": 13.121}, "sites": [["Sr", "6c", 0, 0, 0.3727], ["Pd", "9d", 0.5, 0, 0.5], ["Sn", "3a", 0, 0, 0]], "relaxed_in": "r²SCAN", "starting_structure": "a calculated one from the Alexandria database"}, "values": {"filled_shells": {"Pd 4d": {"electrons_per_atom": 9.5, "centre_eV": -3.07, "lower_mark_eV": -4.2, "upper_mark_eV": -2.0}, "Sn 5s": {"electrons_per_atom": 1.5, "centre_eV": -8.03, "lower_mark_eV": -8.8, "upper_mark_eV": -3.2}, "Sn 5p": {"electrons_per_atom": 3.4, "centre_eV": -2.87, "lower_mark_eV": -4.9, "upper_mark_eV": -0.6}}, "states_at_the_fermi_level_per_eV_per_atom": 0.4, "mean_states_per_eV_per_atom_in_ranges_from_the_fermi_level": {"−1.5 to 0 eV": 0.39, "−0.3 to 0 eV": 0.29, "0 to 0.3 eV": 0.54, "0 to 1.5 eV": 0.51}, "shares_at_the_fermi_level_percent": {"Sr 4d": 32, "Pd 4d": 25, "Sn 5p": 12, "Sn 5s": 5, "the rest": 26}, "states_at_the_fermi_level_per_eV_per_atom_of_its_element": {"Sr 4d": 0.38, "Pd 4d": 0.2, "Sn 5s": 0.11, "Sn 5p": 0.29}}, "ground_state": {"method": "r²SCAN", "program": "our DFT code", "energy_above_hull_meV_per_atom": 16, "magnetic_order": "none"}, "notes_on_the_results": {"notes": ["Within 1.5 eV of the Fermi level the density of states, per eV and atom and averaged over about 0.1 eV, is highest (0.56) at +0.15 eV. Within 1.5 eV of the Fermi level it is lowest (0.27) at −0.20 eV."]}, "run_times": {"this_property": ["Our DFT code, r²SCAN single point with density of states, 2 runs (6 atoms, 8×8×8 k-mesh, 14×14×14 k-mesh for the density of states): 13 to 14 s each on 16 vCPUs (AMD EPYC).", "Of these, the runs added for the analysis of the shells (methods run: r²SCAN) used 3.7 vCPU-minutes.", "Of these, the runs added for the analysis of the Fermi level (methods run: r²SCAN) used 3.5 vCPU-minutes.", "A calculation may also rest on runs that weren't added for it."]}}